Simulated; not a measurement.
{"formula": "Ba2AgInO4", "space_group": "P4/mmm", "property": "infrared spectrum", "method": {"name": "r²SCAN, from the harmonic vibrations at Γ and the Born charges", "program": "dft", "known_error": "In our tests of r²SCAN on 200 measured infrared and Raman lines of 41 crystals, half of the frequencies were within 1.6% and nine in ten within 7%, soft ones worst, but no intensity was compared with a measurement."}, "notes": ["By symmetry, the optical modes are 2A1g + 2Eg, seen in Raman spectra alone; 4A2u + 5Eu, seen in infrared spectra alone; and B2u, seen in neither.", "Only a few kinds of bond are examined in naming a mode's motion, so it may also stretch others.", "The lines are at their harmonic, transverse frequencies. Stability away from Γ wasn't calculated. Intensities are areas, averaged over directions and for a mole of the formula as it's written. A relative one has the largest as 100, and is null where symmetry forbids the line. Brackets give the direction of the field that is absorbed. Only the main shares of the kinetic energy are given.", "The remaining notes are on the crystal's structure and ground state.", "r²SCAN puts Cu's and Ag's filled d levels too high, so such a compound's gap is typically 0.8 to 1.5 eV too narrow, and can close."], "caution": "Some of these results are doubtful; see the notes after them.", "structure": {"cell": {"a": 4.161, "c": 8.592}, "sites": [["Ag", "1a", 0, 0, 0], ["Ba", "2h", 0.5, 0.5, 0.2795], ["In", "1b", 0, 0, 0.5], ["O", "2e", 0, 0.5, 0.5], ["O", "2g", 0, 0, 0.2347]], "relaxed_in": "r²SCAN", "starting_structure": "a calculated one, made by putting other elements into a structure from the Materials Project or the Crystallography Open Database and relaxing it with the learned potential PET-OMat"}, "values": {"infrared_active_lines": 9, "strongest_line_cm-1": 305, "its_intensity_km_per_mol": 1082, "total_intensity_km_per_mol": 4877, "highest_polar_longitudinal_frequency_cm-1": 691, "lines": [{"frequency_cm-1": 69, "symmetry": "Eg", "relative_intensity": null, "raman_active": true, "kinetic_energy": "Ba 97%"}, {"frequency_cm-1": 71, "symmetry": "Eu (⊥ c)", "relative_intensity": 26, "raman_active": false, "kinetic_energy": "Ag 63%, Ba 28%"}, {"frequency_cm-1": 115, "symmetry": "Eg", "relative_intensity": null, "raman_active": true, "kinetic_energy": "O 97%"}, {"frequency_cm-1": 122, "symmetry": "A2u (∥ c)", "relative_intensity": 2, "raman_active": false, "kinetic_energy": "Ba 48%, In 31%, Ag 16%"}, {"frequency_cm-1": 125, "symmetry": "Eu (⊥ c)", "relative_intensity": 42, "raman_active": false, "kinetic_energy": "In 42%, O 26%, Ba 21%"}, {"frequency_cm-1": 137, "symmetry": "A1g", "relative_intensity": null, "raman_active": true, "kinetic_energy": "Ba 100%"}, {"frequency_cm-1": 159, "symmetry": "A2u (∥ c)", "relative_intensity": 15, "raman_active": false, "kinetic_energy": "Ag 46%, In 45%"}, {"frequency_cm-1": 172, "symmetry": "Eu (⊥ c)", "relative_intensity": 18, "raman_active": false, "kinetic_energy": "O 80%"}, {"frequency_cm-1": 204, "symmetry": "B2u", "relative_intensity": null, "raman_active": false, "kinetic_energy": "O 100%"}, {"frequency_cm-1": 229, "symmetry": "Eu (⊥ c)", "relative_intensity": 93, "raman_active": false, "kinetic_energy": "O 82%, In 18%"}, {"frequency_cm-1": 305, "symmetry": "A2u (∥ c)", "relative_intensity": 100, "raman_active": false, "kinetic_energy": "O 91%"}, {"frequency_cm-1": 566, "symmetry": "A2u (∥ c)", "relative_intensity": 73, "raman_active": false, "kinetic_energy": "O 86%", "motion": "stretches Ag–O and In–O"}, {"frequency_cm-1": 589, "symmetry": "A1g", "relative_intensity": null, "raman_active": true, "kinetic_energy": "O 100%", "motion": "stretches In–O and Ag–O"}, {"frequency_cm-1": 660, "symmetry": "Eu (⊥ c)", "relative_intensity": 81, "raman_active": false, "kinetic_energy": "O 93%", "motion": "stretches In–O"}]}, "ground_state": {"method": "r²SCAN", "program": "dft", "energy_above_hull_meV_per_atom": 14, "magnetic_order": "none"}, "notes_on_the_results": {"notes": ["The second strongest line, at 229 cm⁻¹, is 93% as strong as the strongest, so a small error could make them change places.", "The Born charges, as means over directions and each element's atoms, are 0.37 for Ag, 2.72 for Ba, 3.50 for In and −2.32 for O. A line's dipole needn't follow from the mean Born charges, since their principal values run from −0.55 to 2.22 for Ag and from −3.23 to −1.67 for O."]}, "run_times": {"this_property": ["r²SCAN DFPT Γ-point phonons, permittivity and Born charges with their ground state (8 atoms, 100 k-points, further k-points of its own for the field's response): 97 s on 4 vCPUs (Intel Xeon Platinum 8259CL)."]}}